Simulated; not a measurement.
{"formula": "HfNbN2", "space_group": "Pbcm", "property": "plasma frequency and Fermi velocity", "method": {"name": "r²SCAN", "program": "The DFT code and BoltzTraP2 26.3.1", "known_error": "In our tests on 28 metals, its plasma frequencies missed the measured ones by 13% in the median and were mostly too high, most of all in the magnets Fe and FeSn, at 1.7 and 2.6 times the measured."}, "notes": ["BoltzTraP2 interpolated the bands from 1296 irreducible k-points. The sums over the Fermi surface are at 300 K, without spin–orbit coupling. The plasma frequency is Drude's, unscreened. All electrons are taken to have one mean free path λ, which isn't calculated. Correlations that make electrons heavier are left out."], "values": {"plasma_frequency_eV": 3.72, "rms_fermi_velocity_1e5_m_per_s": 4.53, "resistivity_times_mean_free_path_1e-16_ohm_m2": 16.9, "lowest_plasma_frequency_eV": 1.72, "highest_plasma_frequency_eV": 5.25, "resistivity_times_mean_free_path_along_best_axis_1e-16_ohm_m2": 8.89, "resistivity_times_mean_free_path_along_worst_axis_1e-16_ohm_m2": 68.8}, "structure": {"cell": {"a": 6.115, "b": 5.288, "c": 5.508}, "sites": [["Hf", "4d", 0.1282, 0.081, 0.25], ["Nb", "4d", 0.38, 0.5857, 0.25], ["N", "4c", 0.3769, 0.25, 0], ["N", "4c", 0.8723, 0.25, 0]], "relaxed_in": "r²SCAN", "starting_structure": "a calculated one from the Alexandria database"}, "ground_state": {"method": "r²SCAN", "program": "dft", "energy_above_hull_meV_per_atom": 57, "magnetic_order": "none"}, "notes_on_the_results": {"notes": ["The plasma frequency is 5.25 eV along c, 3.30 along b and 1.72 along a, with a root mean square of 3.72. On their own k-mesh, these sums have 0.29 states per eV and atom at the Fermi level.", "The resistivity times λ is 8.89 × 10⁻¹⁶ Ω m² along c, 19.7 along b and 68.8 along a, with a harmonic mean of 16.9."]}, "run_times": {"this_property": ["r²SCAN single point with band energies, 7 runs (16 atoms, 250 k-points): from 13 s (bands at 84 k-points) to 64 s (bands at 320 k-points) on 16 vCPUs, summing to 4.3 min.", "BoltzTraP2, band interpolation and Boltzmann transport, 4 runs (16 atoms, 5 bands): from 2 s (84 irreducible k-points) to 10 s (1,296 irreducible k-points) on 4 vCPUs (AMD EPYC), summing to 19 s.", "Together these used 71 vCPU-minutes."]}}